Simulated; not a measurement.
{"formula": "Li3MnSbO6", "space_group": "C2", "property": "electric field gradients and quadrupole couplings", "method": {"name": "r²SCAN+U (U = 1.7 eV on Mn)", "program": "dft", "known_error": "In our tests on 74 crystals, none a known magnet or with a U, 83 quadrupole couplings lay typically 10% from the measured ones, but small ones can be far off, and in four salts with nearly degenerate d orbitals Fe's Mössbauer splittings were mostly 1.6 to 3 times too large."}, "notes": ["The gradients are for atoms at rest. Vzz is the tensor's principal value of largest size. A coupling is the size of eQVzz/h, for the isotope's tabulated quadrupole moment Q (Stone, IAEA, INDC(NDS)-0833, 2021). A site's number counts its element's sites in the structure's order.", "Spin–orbit coupling is left out, which can move the gradients at and beside Sb. In our tests it moved some heavy elements' by next to nothing, and Bi's in Bi₂Se₃ by over half.", "The gradients are those of the magnetic state, whose order, uneven filling of the orbitals or slight distortion can give a site a gradient or an asymmetry that the structure's symmetry forbids. Where it makes a site's atoms differ, the largest is given. An NQR line leaves out the hyperfine field of that order, which would split it.", "The remaining notes are on the crystal's structure and ground state.", "In our tests on oxides, the gap in r²SCAN with a U missed measured ones by 0.5 eV on average, and was about as often too wide as too narrow.", "r²SCAN+U can choose the wrong magnetic order, or give one to a crystal that really has none."], "caution": "Some of these results are doubtful; see the notes after them.", "values": {"sites": {"Li1": {"Vzz_1e21_V_per_m2": -0.158, "asymmetry": 0.55, "isotope": "7Li", "quadrupole_coupling_size_MHz": 0.153, "highest_NQR_line_MHz": 0.08}, "Li2": {"Vzz_1e21_V_per_m2": 0.032, "asymmetry": 0.55, "isotope": "7Li", "quadrupole_coupling_size_MHz": 0.031, "highest_NQR_line_MHz": 0.016}, "Li3": {"Vzz_1e21_V_per_m2": 0.063, "asymmetry": 0.58, "isotope": "7Li", "quadrupole_coupling_size_MHz": 0.061, "highest_NQR_line_MHz": 0.032}, "Mn": {"Vzz_1e21_V_per_m2": -2.02, "asymmetry": 0.65, "isotope": "55Mn", "quadrupole_coupling_size_MHz": 16.1, "highest_NQR_line_MHz": 4.52}, "Sb": {"Vzz_1e21_V_per_m2": 5.27, "asymmetry": 0.03, "Vzz_axis": "along c", "isotope": "121Sb", "quadrupole_coupling_size_MHz": 69.1, "highest_NQR_line_MHz": 20.7}, "O1": {"Vzz_1e21_V_per_m2": -6.74, "asymmetry": 0.84, "isotope": "17O", "quadrupole_coupling_size_MHz": 4.17, "highest_NQR_line_MHz": 1.13}, "O2": {"Vzz_1e21_V_per_m2": -8.92, "asymmetry": 0.56, "isotope": "17O", "quadrupole_coupling_size_MHz": 5.52, "highest_NQR_line_MHz": 1.57}, "O3": {"Vzz_1e21_V_per_m2": -6.53, "asymmetry": 0.95, "isotope": "17O", "quadrupole_coupling_size_MHz": 4.04, "highest_NQR_line_MHz": 1.08}}}, "structure": {"cell": {"a": 5.118, "b": 8.776, "c": 5.128, "beta": 107.35}, "sites": [["Li", "2a", 0, 0, 0], ["Li", "2a", 0, 0.3255, 0], ["Li", "2b", 0, 0.4609, 0.5], ["Mn", "2b", 0, 0.1287, 0.5], ["Sb", "2b", 0, 0.7904, 0.5], ["O", "4c", 0.2012, 0.961, 0.725], ["O", "4c", 0.2283, 0.2821, 0.7104], ["O", "4c", 0.2423, 0.1356, 0.2841]], "relaxed_in": "r²SCAN+U (U = 1.7 eV on Mn)", "starting_structure": "a calculated one from the Open Quantum Materials Database"}, "ground_state": {"method": "r²SCAN+U", "program": "dft", "energy_above_hull_meV_per_atom": 48, "magnetic_order": "antiferromagnetic"}, "notes_on_the_results": {"notes": ["By Löwdin's projections, Sb's p orbital along the axis of Vzz holds 0.59 electrons, and the two across it 0.61 each on average. These counts move charge from anions to cations, so they compare only between sites with like neighbours, and to about 0.03 electron. In our tests an imbalance of under 0.2 electron followed the gradient poorly.", "Where the asymmetry is near 1, Vzz's sign and axis say little.", "The remaining notes are on the crystal's structure and ground state.", "Another structure of this formula, one from OQMD in space group C2 too but with its atoms arranged differently, lies 8 meV per atom below the crystal."]}, "run_times": {"this_property": ["r²SCAN+U single point with electric field gradients (22 atoms, 180 k-points, spin-polarised): 66 s on 16 vCPUs (Intel Xeon).", "r²SCAN+U single point (22 atoms, 180 k-points, spin-polarised): 90 s on 16 vCPUs (Intel Xeon).", "Together these used 42 vCPU-minutes."]}}